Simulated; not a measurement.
{"material": "amorphous Ta₅₂Ti₄₈ oxide", "nominal_atomic_percent": {"O": 69.33, "Ta": 15.95, "Ti": 14.72}, "how_its_cells_were_made": "The learned potential PET-MAD-S 1.6 cooled 6 melts of about 100 atoms (starting temperature 3700 to 4300 K) at 81 to 94 K/ps, with its pressure corrected to DFT's, to 45% of their starting temperature, and then to 300 K in a few ps. VASP, in r²SCAN+rVV10 without spin, then relaxed each glass's atoms and volume at 0 K. Springs kept the hot anions from pairing. So fast a quench leaves more disorder than a real glass has, and the composition may really crystallise or unmix.", "cell": "Number 6 of 6. One cell's values scatter about the glass's.", "atoms_in_the_cell": {"O": 70, "Ta": 16, "Ti": 15}, "structure": {"method": "A learned potential's quench, last relaxed in r²SCAN+rVV10 by our DFT code.", "cubic_cell_side_angstrom": 10.62, "positions_angstrom": {"O": [[2.54, 10.46, 2.78], [2.89, 7.41, 7.02], [5.12, 10.22, 4.12], [3.57, 6.93, 0.03], [1.91, 2.86, 3.5], [0.43, 0.67, 0.6], [7.8, 8.81, 8.17], [7.93, 7.38, 2.3], [5.84, 1.62, 2.28], [7.74, 3.54, 4.56], [6.08, 6.46, 0.92], [8.8, 0.7, 7.34], [0.48, 7.09, 9.84], [8.61, 6.59, 7.44], [3.79, 0.71, 7.05], [3.63, 1.64, 4.49], [3.63, 7.44, 4.36], [1.84, 5.15, 5.02], [1.59, 5.1, 0.17], [7.24, 3.91, 1.36], [9.78, 10.23, 5.08], [0.05, 1.07, 3.09], [8.26, 7.99, 10.56], [7.6, 9.91, 2.1], [10.49, 2.97, 5.25], [2.09, 9.03, 0.05], [0.29, 1.25, 8.29], [10.2, 8.56, 7.14], [8.98, 5.41, 2.97], [4.35, 5.07, 5.61], [10.53, 3.6, 2.22], [9.56, 3.87, 7.79], [9.92, 9.03, 2.68], [10.11, 9.52, 9.45], [4.01, 9.34, 8.82], [5.61, 7.09, 8.62], [2.7, 9.74, 5.13], [2.39, 2.68, 0.97], [10.29, 3.23, 10.13], [8.51, 1.66, 2.15], [8.71, 7.61, 4.75], [5.79, 2.04, 10.04], [3.95, 2.69, 8.49], [7.37, 2.86, 8.04], [6.05, 9.23, 10.26], [3.96, 5.32, 8.39], [2.98, 5.04, 2.86], [6.5, 5.3, 6.73], [0.57, 5.85, 7.54], [5.78, 2.35, 5.99], [6.31, 5.78, 3.78], [0.72, 6.35, 2.21], [5.12, 8.5, 6.63], [1.67, 9.93, 7.82], [9.16, 5.66, 9.54], [0.58, 7.36, 4.58], [5.09, 3.43, 3.85], [2.5, 3.14, 6.17], [4.94, 8.8, 1.85], [9.84, 5.25, 5.42], [1.38, 3.59, 8.17], [8.48, 1.64, 10.33], [4.07, 0.46, 0.48], [7.49, 0.75, 4.36], [6.66, 4.87, 9.39], [4.39, 4.08, 0.21], [2.39, 1.24, 9.48], [2.47, 7.94, 2.3], [1.21, 0.95, 5.99], [6.17, 0.21, 7.96]], "Ta": [[5.71, 1.4, 4.17], [9.0, 0.01, 3.36], [9.11, 2.1, 8.56], [9.21, 7.78, 9.03], [0.31, 4.98, 9.27], [1.12, 10.32, 9.74], [3.32, 9.28, 6.91], [1.84, 0.98, 4.11], [5.05, 5.64, 10.1], [3.77, 9.08, 3.39], [2.25, 1.75, 7.58], [1.81, 7.09, 0.65], [10.04, 2.12, 1.12], [5.63, 1.91, 7.84], [4.54, 6.42, 7.05], [0.78, 4.26, 6.34]], "Ti": [[9.82, 7.12, 6.01], [7.83, 4.95, 8.05], [1.77, 4.02, 1.9], [2.07, 6.6, 3.75], [3.83, 2.24, 10.4], [10.33, 10.41, 6.79], [6.91, 8.53, 1.24], [7.21, 5.63, 2.23], [4.22, 9.4, 0.07], [3.34, 3.7, 4.5], [6.07, 8.96, 8.35], [6.16, 4.5, 5.02], [9.69, 7.31, 3.17], [6.91, 2.22, 0.94], [9.39, 3.97, 4.11]]}}, "density": {"method": "The volume that VASP's r²SCAN+rVV10 gave after the learned potential's quench.", "known_error": "It was 4% from the measured density (root mean square) in 45 oxide glasses and dense films.", "g_per_cm3": 6.56}, "thermal_conductivity": {"method": "Calculated by the harmonic theory of Allen and Feldman, in r²SCAN+rVV10 without spin, by our plane-wave PAW DFT code. That relaxed the cell's atoms again at its volume, to 0.003 eV/Å, and found its force constants by perturbation theory, at 500 eV and Γ. They were interpolated to 4×4×4 wavevectors, with the long-ranged forces of the Born charges. A mode's diffusivity sums its couplings to the others by the heat flux, and we gave that sum's delta function a Gaussian's standard deviation of 1.2 meV, which is four spacings of the lower half of the modes. The modes have Bose–Einstein statistics, and the structure is frozen at every temperature. Anharmonicity, the long free paths of sound waves, any electrons' heat and a film's interfaces are left out.", "known_error": "It usually reads low, and it failed its check on films. For about 55 bulk oxide glasses at room temperature, it gave a median 0.8 of the measured value, and 0.65 to 1.1 for eight in ten. About a quarter of those were measured as diffusivities, which we multiplied by our own heat capacities. For 19 oxide and nitride films the median was 0.8 too, but that range was 0.5 to 1.6, and it predicted the changes between one laboratory's films no better than assuming none. In–Zn and In–Ga–Zn oxides read 0.45 to 0.75, and no oxide of Hf or Zr could be checked. Other temperatures are nearly unchecked, and the cold values can be much lower still, as Si₃N₄'s was at 100 K.", "at_300_k_w_per_m_k": 0.919, "along_x_y_and_z_at_300_k_w_per_m_k": [0.876, 0.923, 0.958], "by_temperature_w_per_m_k": {"100 K": 0.42, "150 K": 0.607, "200 K": 0.746, "250 K": 0.846, "300 K": 0.919, "400 K": 1.01, "500 K": 1.06, "600 K": 1.1}}, "dielectric_response": {"method": "Perturbation theory in r²SCAN+rVV10 by our DFT code, on a shifted 2×2×2 mesh, with the ions' part from the harmonic modes at Γ. One soft mode can dominate that part in a cell.", "known_error": "These weren't themselves checked against measurements. In 356 oxide cells both constants were a median 2% above those of a method in VASP, whose static constant erred by about 25% against measured oxides. That one was 1.6 to 1.8 times too high for five of nine films with much La or Zr, and only 0.4 to 0.6 of the four highest measured constants, those of Nb₂O₅, SrTa₂O₆, LaLuO₃ and a bismuth borate.", "electronic_dielectric_constant": 5.2, "static_dielectric_constant": 24.6, "mean_born_charges_e": {"O": -2.59, "Ta": 6.43, "Ti": 5.24}}, "run_times": ["r²SCAN+rVV10 relaxation, perturbation theory with a field and Allen–Feldman sums in our DFT code (101 atoms): 536 s on 16 vCPUs (AMD EPYC)."]}